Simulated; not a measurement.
{"formula": "La3Zn2Sb3O14", "space_group": "R-3m", "property": "Seebeck coefficient against doping and temperature", "of": {"carriers": "holes"}, "method": {"name": "Boltzmann equation at a constant relaxation time, on HSE06's bands with spin–orbit coupling, as our own script fitted them to its levels and r²SCAN's", "program": "The DFT code and BoltzTraP2 26.3.1", "known_error": "In our only tests with gaps over 1 eV in r²SCAN, on three oxides and TiCoSb, whose gaps reach 2.2 eV, it fell short of all 14 measured coefficients, typically by a third."}, "notes": ["BoltzTraP2 interpolated the bands from 103 k-points that symmetry leaves distinct, and misses further points near the edges by about 2 meV.", "Each mass is that of one parabolic band with as many holes and the same conductivity or Seebeck coefficient.", "The values without an axis are for grains of all orientations side by side.", "While one sign of carrier conducts, the coefficient depends on how the relaxation time changes with energy, and not on its length. The second set of values has scattering in proportion to the density of states, which in doped crystals missed measurements by more, nearly always falling short, and sometimes had the wrong sign.", "The highest power factor is sought among the dopings of 10¹⁷ to 10²¹ per cm³ that give the coefficient the carriers' own sign, and leave the Fermi level within 0.5 eV of the gap.", "Doping only moves the Fermi level in the static crystal's bands, which is crude at 10²¹ per cm³. Phonon drag and polarons are left out, and whether the crystal can be so doped or so heated isn't calculated.", "The remaining notes are on the crystal's structure and ground state.", "The gap in r²SCAN is typically 20 to 30% too narrow, by our tests."], "structure": {"cell": {"a": 7.55, "c": 17.551}, "sites": [["La", "9d", 0.5, 0, 0.5], ["Zn", "3a", 0, 0, 0], ["Zn", "3b", 0, 0, 0.5], ["Sb", "9e", 0.5, 0, 0], ["O", "6c", 0, 0, 0.1073], ["O", "18h", 0.1296, 0.8704, 0.6871], ["O", "18h", 0.1442, 0.8558, 0.4428]], "relaxed_in": "r²SCAN", "starting_structure": "a guess, made by putting other elements into another crystal's structure, and relaxing or resizing it with learned potentials"}, "values": {"net_doping_per_cm3": [1e+18, 1e+19, 1e+20, 1e+21], "seebeck_coefficient_microvolt_per_K": {"300 K": [615, 417, 228, 82], "600 K": [708, 510, 314, 132], "900 K": [752, 554, 356, 163]}, "seebeck_coefficient_with_scattering_by_density_of_states_microvolt_per_K": {"300 K": [534, 338, 161, 34], "600 K": [638, 440, 246, 75], "900 K": [693, 495, 298, 112]}, "seebeck_coefficient_by_axis_microvolt_per_K": {"a": {"300 K": [607, 410, 222, 75], "600 K": [698, 500, 304, 121], "900 K": [743, 544, 347, 154]}, "c": {"300 K": [623, 425, 235, 88], "600 K": [718, 520, 324, 141], "900 K": [760, 562, 364, 170]}}, "conductivity_over_relaxation_time_1e18_per_ohm_m_s": {"300 K": [0.02, 0.2, 2.0, 17], "600 K": [0.017, 0.17, 1.7, 14], "900 K": [0.013, 0.13, 1.3, 11]}, "conductivity_over_relaxation_time_by_axis_1e18_per_ohm_m_s": {"a": {"300 K": [0.016, 0.16, 1.6, 13], "600 K": [0.013, 0.12, 1.2, 9.9], "900 K": [0.0093, 0.093, 0.91, 7.6]}, "c": {"300 K": [0.029, 0.29, 2.9, 27], "600 K": [0.026, 0.26, 2.6, 23], "900 K": [0.021, 0.21, 2.1, 19]}}, "fermi_level_below_the_valence_band_top_eV": {"300 K": [-0.11, -0.05, 0.01, 0.13], "600 K": [-0.3, -0.18, -0.05, 0.1], "900 K": [-0.51, -0.33, -0.15, 0.06]}, "conductivity_mass_in_electron_masses": {"300 K": [1.4, 1.4, 1.4, 1.6], "600 K": [1.7, 1.7, 1.7, 2.0], "900 K": [2.1, 2.1, 2.2, 2.5]}, "seebeck_mass_in_electron_masses": {"300 K": [2.6, 2.6, 2.6, 2.8], "600 K": [2.6, 2.6, 2.6, 2.5], "900 K": [2.5, 2.5, 2.5, 2.3]}, "highest_power_factor_over_relaxation_time_1e10_W_per_m_K2_s": {"300 K": 13, "600 K": 26, "900 K": 31}, "doping_at_that_power_factor_per_cm3": {"300 K": 4e+20, "600 K": 6e+20, "900 K": 8e+20}, "seebeck_coefficient_at_that_power_factor_microvolt_per_K": {"300 K": 129, "600 K": 169, "900 K": 185}, "gap_of_these_bands_eV": 3.99}, "ground_state": {"method": "r²SCAN", "program": "dft", "energy_above_hull_meV_per_atom": 0, "magnetic_order": "none"}, "notes_on_the_results": {"notes": ["The bands are r²SCAN's, corrected by a fit to HSE06's own levels at 34 k-points. Near the edges the fit misses a point that is left out of it by about 3 meV, on average.", "The bands have a gap of 3.99 eV, against a gap of 2.95 eV in r²SCAN with spin–orbit coupling. HSE06 places f bands only roughly, so these results would be unreliable if the narrow f bands of La lay near a band edge, which this calculation doesn't tell.", "Within 0.3 eV of their top, the valence bands have maxima at Γ (one valley) and at Γ (one valley, 0.02 eV lower)."]}, "run_times": {"this_property": ["r²SCAN+SOC single point with band energies, 5 runs (22 atoms, 50 k-points): from 11 s (bands at 4 k-points) to 61 s (bands at 69 k-points) on 16 vCPUs, summing to 2.3 min.", "Gaussian-process model of a hybrid's correction to the bands, 3 runs: 1 to 2 s each on 4 vCPUs (AMD EPYC), summing to 5 s.", "HSE06+SOC single point with band energies, 4 runs (22 atoms, 16 k-points, light settings): from 1.8 min (bands at 6 k-points) to 2.5 min (bands at 9 k-points) on 32 vCPUs (Intel Xeon), summing to 9.0 min.", "BoltzTraP2, band interpolation and Boltzmann transport (22 atoms, 13 bands, 103 irreducible k-points): 4 s on 4 vCPUs (AMD EPYC).", "BoltzTraP2, band interpolation and search for valleys (22 atoms, 13 bands, 103 irreducible k-points): 2 s on 4 vCPUs (AMD EPYC).", "Together these used 5.4 vCPU-hours."]}}